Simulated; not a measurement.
{"material": "amorphous SiO₂/largely crystalline HfO₂ with an oxide layer of 75% Rb and 25% Ti", "family": "dipole layers between amorphous silica and largely crystalline hafnia", "design": {"dopant": "Ti", "codopant": "Rb", "share": 75}, "added_cations_1e14_per_cm2": {"Rb": 5.44, "Ti": 1.81}, "method": "Learned potentials made this structure. NEP89 quenched the two films, and PET-MAD relaxed them, and then, with every mass set to 25 u, melted the middle of the stack at 5000 K, held it at 3200 K for 4.5 ps, cooled it to 1400 K in 9 ps and then to 100 K, and relaxed it. r²SCAN at 500 eV (PAW, Γ point, dipole correction) then relaxed it for up to 12 steps, towards 0.12 eV/Å. Atoms tagged 0 stayed where the potentials put them, and those tagged 2 moved as one body. The undoped stacks' and crystalline oxides' values were calculated beforehand in the DFT code, with the same PAW files. A threshold shift is the vacuum step of a blank, which is the same stack with a layer of HfO₂, less this stack's.", "check_against_measurements": "This method missed its check: for six elements, differences between mean shifts were 0.32 V off, where 0.25 was allowed and predicting no change gives 0.44. That supports a large change's direction, and not its size. The other quantities are unchecked. No measured shift was compared for Rb. Measured with Ti alone, in other stacks: about +0.25 V for 1 nm of its oxide (Maeng et al., Applied Physics Letters 96, 082905, 2010).", "limits": "There is no silicon channel, gate metal or fixed charge, and the layer was put at the interface by hand. The potentials have no explicit long-range electrostatics. PET-MAD's energies favour large dipoles more than r²SCAN's do, so it probably exaggerates differences between layers. The slab's free faces can set its gap. The melt's height is fixed by an assumed volume for each oxide, which the added thickness mostly repeats.", "note": "This is one small glass. Its step scatters from glass to glass by 0.6 to 1.2 V, depending on the layer, so only the mean of many is a prediction. A state's shares are as the DFT code divides it among the atoms, and another division would give other shares.", "zero_of_the_shifts": "The blank only adds HfO₂ to HfO₂, which should shift nothing, yet its vacuum step lies 0.26 ± 0.05 V from that of the stack with no layer, for an unknown cause. So the zero of these shifts is unsure by about that much, and those from the blank were mostly more negative than the measured ones.", "threshold_shift_of_all_cells_V": {"mean": -1.564, "standard_error": 0.106, "cells": 126, "mean_from_the_stack_with_no_layer": -1.302}, "r2SCAN": {"vacuum_step_hafnia_less_silica_eV": 0.011, "slab_gap_eV": 3.343, "highest_filled_state_shares": {"O": 0.95, "Si": 0.0, "Hf": 0.05, "Ti": 0.0, "Rb": 0.0}, "lowest_empty_state_shares": {"O": 0.16, "Si": 0.01, "Hf": 0.0, "Ti": 0.82, "Rb": 0.0}, "threshold_shift_V": -1.685, "largest_force_left_eV_per_angstrom": 0.184, "dopants": {"Rb": {"effective_coordination_number": 5.67, "oxygen_bond_angstrom": 2.923, "share_of_its_oxygens_on_Si": 0.62, "share_of_its_oxygens_on_Hf": 0.46}, "Ti": {"effective_coordination_number": 4.05, "oxygen_bond_angstrom": 1.872, "share_of_its_oxygens_on_Si": 0.6, "share_of_its_oxygens_on_Hf": 0.4}}, "Si_O_Si_bridges": 43, "oxygens_on_one_Si": 10, "O_O_bonds": 0}, "structure_from_the_learned_potentials": {"cell_angstrom": [10.5, 10.5, 29.0], "elements": "O O O Si O O O Si Si Si O O O O Si O O O O O O O O O O Si Si O O O Si Si O Si O O Si O O O Si Si Si O Si O O Si O O O O O O O O Si O Si O O Si Si O Si O Si Si O Si O O O Hf O O Hf O O Hf O O O Hf O O Hf Hf Hf O O Hf Hf O O O Hf Hf O O O O O O O Hf O Hf Hf Hf O O O O O O O Hf O O Hf O O Hf O Hf O O O Hf Hf O Hf O O O O O O O O Hf Hf O O O Ti Rb Ti Rb O Rb O Rb Rb O O Rb O", "tags": "100111011010110110000010100110101110001000001010011100100010110000110111221221111112122221112211212222122111121212221111221121111111212112222121111111111111111", "positions_angstrom": [[8.415, 0.81, 11.604], [8.244, 7.063, 5.023], [1.873, 1.411, 6.842], [3.811, 8.56, 13.269], [3.978, 6.971, 13.167], [2.654, 5.752, 9.707], [1.326, 9.439, 7.111], [6.409, 6.209, 10.544], [9.509, 2.674, 9.335], [7.905, 9.722, 8.318], [5.742, 1.538, 10.731], [9.821, 8.393, 6.301], [6.794, 7.691, 11.193], [3.142, 1.172, 11.135], [4.308, 3.884, 6.231], [2.707, 9.214, 12.198], [6.139, 5.297, 11.826], [9.495, 9.501, 8.648], [7.973, 9.884, 5.107], [5.726, 4.216, 5.508], [7.394, 2.097, 5.375], [3.8, 10.243, 7.336], [10.309, 1.792, 13.248], [7.485, 3.846, 7.424], [7.566, 5.807, 9.439], [7.238, 3.66, 5.812], [0.405, 1.994, 6.591], [10.356, 2.346, 10.662], [6.487, 3.967, 13.963], [1.698, 5.361, 7.578], [7.544, 8.33, 14.868], [2.68, 9.256, 7.959], [4.088, 3.659, 10.409], [2.232, 10.27, 11.054], [7.973, 2.193, 9.549], [7.784, 0.582, 7.437], [1.443, 4.853, 6.047], [3.001, 4.612, 5.537], [6.813, 3.016, 16.36], [8.394, 4.509, 5.033], [8.338, 4.94, 8.282], [3.43, 1.327, 7.232], [1.965, 6.646, 8.517], [0.536, 7.417, 8.574], [7.283, 1.028, 10.434], [4.382, 4.26, 7.835], [9.483, 4.272, 9.226], [0.031, 8.687, 7.704], [7.431, 8.528, 7.28], [0.649, 0.027, 11.387], [6.545, 7.294, 13.937], [7.775, 9.22, 13.414], [0.649, 3.451, 5.954], [0.347, 5.81, 5.244], [7.106, 10.088, 9.668], [4.195, 2.248, 6.144], [9.213, 5.822, 5.559], [9.158, 5.789, 7.186], [6.923, 4.373, 15.471], [9.852, 1.128, 5.711], [5.221, 9.275, 12.731], [4.24, 2.025, 10.244], [8.248, 0.815, 5.884], [3.086, 7.684, 7.898], [8.273, 8.459, 5.864], [10.147, 2.132, 7.987], [6.575, 8.369, 12.656], [4.063, 4.91, 9.322], [3.798, 1.894, 8.704], [10.05, 1.201, 11.828], [2.419, 9.663, 9.543], [5.099, 6.11, 9.597], [9.258, 1.008, 21.701], [5.334, 9.845, 22.402], [7.296, 6.872, 21.055], [4.06, 2.702, 23.6], [5.533, 6.166, 22.09], [6.863, 9.281, 15.972], [9.549, 7.956, 21.249], [3.433, 4.18, 19.468], [0.3, 2.23, 20.063], [3.228, 5.968, 18.222], [6.888, 0.889, 18.378], [2.954, 7.728, 23.346], [4.69, 4.0, 17.905], [1.166, 4.378, 21.907], [5.427, 2.632, 22.059], [7.888, 0.966, 23.238], [0.496, 6.375, 21.889], [1.868, 0.386, 16.787], [8.232, 2.777, 19.369], [8.743, 0.816, 19.34], [2.714, 4.381, 23.209], [3.515, 9.683, 23.795], [9.16, 3.873, 21.476], [6.981, 7.421, 18.063], [0.095, 2.577, 22.166], [4.318, 0.734, 19.47], [6.133, 8.114, 22.891], [6.982, 5.953, 23.587], [3.92, 4.286, 21.564], [6.448, 4.351, 21.682], [2.013, 8.114, 17.764], [8.848, 9.487, 23.2], [1.259, 8.323, 22.437], [3.156, 9.391, 16.794], [2.722, 9.966, 19.375], [6.35, 9.369, 18.015], [9.887, 3.952, 19.441], [8.109, 7.587, 22.761], [8.02, 9.34, 19.331], [9.256, 2.636, 23.719], [5.194, 2.572, 19.946], [1.583, 2.711, 23.772], [1.684, 6.137, 23.65], [1.238, 0.72, 22.231], [5.234, 9.46, 20.03], [8.47, 7.328, 19.444], [9.866, 4.719, 17.614], [7.047, 4.975, 18.497], [10.345, 9.816, 21.638], [3.987, 7.756, 21.688], [9.897, 1.154, 17.812], [6.51, 3.072, 18.363], [6.271, 0.023, 23.977], [5.427, 6.028, 17.858], [8.433, 4.933, 15.368], [1.483, 4.383, 19.006], [10.015, 5.899, 19.997], [3.518, 7.821, 19.583], [1.102, 6.337, 18.331], [0.001, 10.081, 19.733], [8.02, 4.279, 23.085], [2.827, 2.129, 19.032], [6.551, 0.904, 21.673], [1.818, 6.939, 20.232], [0.801, 6.124, 16.035], [6.781, 2.718, 23.568], [9.412, 6.012, 23.097], [3.937, 0.906, 21.724], [4.139, 5.994, 23.608], [1.246, 0.836, 18.669], [2.813, 1.102, 23.37], [4.874, 6.196, 19.939], [5.761, 5.522, 15.802], [9.772, 7.297, 17.857], [5.153, 5.359, 13.578], [2.271, 3.696, 16.127], [9.582, 6.11, 16.35], [8.756, 1.299, 15.447], [3.404, 9.097, 14.759], [1.782, 4.156, 12.071], [4.634, 8.108, 17.748], [0.5, 9.095, 14.337], [5.123, 1.482, 14.351], [4.622, 0.164, 17.515], [3.864, 4.276, 13.693], [8.713, 4.426, 12.583], [8.9, 7.636, 15.284]]}, "structure_after_r2SCAN": {"cell_angstrom": [10.5, 10.5, 29.0], "elements": "O O O Si O O O Si Si Si O O O O Si O O O O O O O O O O Si Si O O O Si Si O Si O O Si O O O Si Si Si O Si O O Si O O O O O O O O Si O Si O O Si Si O Si O Si Si O Si O O O Hf O O Hf O O Hf O O O Hf O O Hf Hf Hf O O Hf Hf O O O Hf Hf O O O O O O O Hf O Hf Hf Hf O O O O O O O Hf O O Hf O O Hf O Hf O O O Hf Hf O Hf O O O O O O O O Hf Hf O O O Ti Rb Ti Rb O Rb O Rb Rb O O Rb O", "tags": "100111011010110110000010100110101110001000001010011100100010110000110111221221111112122221112211212222122111121212221111221121111111212112222121111111111111111", "positions_angstrom": [[8.441, 0.76, 11.601], [8.244, 7.063, 5.023], [1.873, 1.411, 6.842], [3.988, 8.395, 13.035], [4.176, 6.83, 12.766], [2.628, 5.749, 9.711], [1.326, 9.439, 7.111], [6.421, 6.176, 10.415], [9.509, 2.647, 9.348], [7.905, 9.722, 8.318], [5.745, 1.532, 10.721], [9.821, 8.393, 6.301], [6.812, 7.649, 11.002], [3.174, 1.119, 11.132], [4.308, 3.884, 6.231], [2.824, 9.127, 12.097], [6.336, 5.152, 11.618], [9.495, 9.501, 8.648], [7.973, 9.884, 5.107], [5.726, 4.216, 5.508], [7.394, 2.097, 5.375], [3.8, 10.243, 7.336], [10.376, 1.688, 13.237], [7.485, 3.846, 7.424], [7.555, 5.902, 9.281], [7.238, 3.66, 5.812], [0.405, 1.994, 6.591], [10.371, 2.27, 10.64], [6.702, 3.607, 13.549], [1.698, 5.361, 7.578], [7.862, 7.823, 14.551], [2.68, 9.256, 7.959], [4.076, 3.648, 10.409], [2.27, 10.229, 11.042], [7.977, 2.165, 9.553], [7.784, 0.582, 7.437], [1.443, 4.853, 6.047], [3.001, 4.612, 5.537], [6.979, 2.467, 15.888], [8.394, 4.509, 5.033], [8.338, 4.94, 8.282], [3.43, 1.327, 7.232], [1.965, 6.646, 8.517], [0.536, 7.417, 8.574], [7.288, 1.016, 10.457], [4.382, 4.26, 7.835], [9.444, 4.252, 9.252], [0.031, 8.687, 7.704], [7.431, 8.528, 7.28], [0.69, -0.044, 11.361], [6.637, 7.046, 13.684], [8.033, 8.867, 13.205], [0.649, 3.451, 5.954], [0.347, 5.81, 5.244], [7.104, 10.088, 9.66], [4.195, 2.248, 6.144], [9.213, 5.822, 5.559], [9.158, 5.789, 7.186], [7.21, 3.843, 15.069], [9.852, 1.128, 5.711], [5.397, 9.204, 12.624], [4.234, 2.018, 10.256], [8.248, 0.815, 5.884], [3.086, 7.684, 7.898], [8.273, 8.459, 5.864], [10.147, 2.132, 7.987], [6.69, 8.235, 12.497], [4.03, 4.884, 9.334], [3.798, 1.894, 8.704], [10.097, 1.125, 11.813], [2.416, 9.656, 9.518], [5.062, 6.095, 9.553], [9.743, 0.454, 21.323], [5.82, 9.29, 22.024], [7.792, 6.312, 20.666], [4.546, 2.148, 23.222], [6.019, 5.611, 21.711], [7.383, 8.716, 15.779], [10.051, 7.403, 20.887], [3.849, 3.672, 19.097], [0.699, 1.678, 19.659], [3.666, 5.484, 17.86], [7.532, 0.358, 17.84], [3.439, 7.173, 22.968], [5.123, 3.483, 17.598], [1.651, 3.824, 21.528], [5.913, 2.078, 21.681], [8.373, 0.411, 22.859], [0.981, 5.82, 21.511], [2.445, 0.022, 16.502], [8.694, 2.273, 18.933], [9.269, 0.323, 18.924], [3.199, 3.826, 22.831], [4.0, 9.128, 23.416], [9.653, 3.336, 21.092], [7.408, 6.889, 17.842], [0.58, 2.022, 21.788], [4.755, 0.211, 19.197], [6.618, 7.559, 22.513], [7.468, 5.398, 23.209], [4.405, 3.731, 21.186], [6.933, 3.796, 21.304], [2.378, 7.588, 17.258], [9.333, 8.932, 22.822], [1.744, 7.768, 22.058], [3.648, 8.936, 16.581], [3.205, 9.37, 18.923], [6.832, 8.872, 17.778], [10.337, 3.437, 19.074], [8.594, 7.032, 22.383], [8.526, 8.85, 19.04], [9.742, 2.081, 23.341], [5.747, 1.974, 19.56], [2.068, 2.156, 23.393], [2.169, 5.582, 23.272], [1.723, 0.165, 21.853], [5.733, 8.955, 19.725], [8.98, 6.851, 19.099], [10.288, 4.186, 17.224], [7.512, 4.385, 17.91], [10.83, 9.261, 21.26], [4.472, 7.201, 21.31], [10.428, 0.603, 17.358], [6.943, 2.491, 17.929], [6.756, -0.532, 23.599], [5.882, 5.502, 17.513], [8.758, 4.276, 15.036], [1.913, 3.835, 18.552], [10.474, 5.384, 19.573], [3.975, 7.243, 19.245], [1.556, 5.791, 17.87], [0.504, 9.544, 19.35], [8.505, 3.724, 22.706], [3.274, 1.601, 18.874], [7.036, 0.349, 21.295], [2.253, 6.388, 19.814], [1.085, 5.56, 15.501], [7.266, 2.163, 23.189], [9.898, 5.457, 22.719], [4.422, 0.351, 21.345], [4.624, 5.439, 23.23], [1.737, 0.334, 18.35], [3.298, 0.547, 22.992], [5.328, 5.62, 19.569], [6.157, 5.092, 15.436], [10.182, 6.782, 17.399], [5.442, 5.113, 13.385], [1.415, 2.646, 15.455], [9.896, 5.521, 15.971], [8.703, 0.641, 15.088], [3.665, 8.758, 14.577], [1.932, 5.328, 12.638], [5.083, 7.607, 17.436], [0.689, 8.72, 15.149], [4.873, 1.43, 14.215], [5.167, -0.302, 17.272], [4.069, 4.155, 13.513], [8.97, 4.457, 12.308], [9.147, 6.933, 14.749]]}, "run_times": ["melt and quench of 2 cells with the learned potential PET-MAD, 64 runs (159 atoms): 2,963 to 5,869 s each on 4 vCPUs (AMD EPYC, Intel Xeon).", "r²SCAN relaxation, 126 runs (159 atoms): 98 to 1,283 s each on 16 vCPUs (AMD EPYC, Intel Xeon).", "HSE06 single point, 4 runs (159 atoms): 597 to 708 s each on 16 vCPUs (AMD EPYC)."]}